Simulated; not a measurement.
{"film": "amorphous In–Ga–Zn oxide (In:Ga:Zn = 1:3:6)", "defect": "one H in an oxygen vacancy", "series": "Single H atoms in oxygen vacancies in amorphous In–Ga–Zn oxide (In:Ga:Zn = 1:3:6), from site to site", "method": "Plane-wave PAW DFT in our DFT code, at the one k-point (¼, ¼, ¼) and at the film's own fixed lattice. r²SCAN found the structures, with the middle of a smooth cutoff at 330 eV in the searches and then at 540 eV. HSE06, DD-PBE0 and HISS are single points at those structures, at 510 eV. DD-PBE0 has 1/ε∞ = 0.288 of exact exchange, by the film's calculated ε∞, and HISS is a double range-separated hybrid. An even number of electrons was relaxed without spin, and then tested for a lower magnetic state in r²SCAN, but in the hybrids only at saddles with a narrow gap. \"HSE06, relaxed\" is no single point, but has each structure converged again in HSE06. At each charge DFT relaxed starting structures about the site, and for a full shell that stayed there a learned potential proposed more. The lowest form at the site was taken, which needn't be the lowest in the cell. Where hops were searched, it then settled, step by step, into any lower minimum that it reaches with its electrons kept, either over less than 0.2 eV or, if that minimum is no hop away, by a way no higher than its lowest hop. Values are for the settled form unless they say otherwise. Only forms with the H on metal were searched, and a hydroxyl beside trapped electrons may lie lower. Further electrons count as the defect's if a metal within 4.2 Å of the H has a good share of them, so their trap may be a new bond beside it. Some starts at −1 moved metals or an O by 1 to 3 Å to make room for one, and how fast such a form arises is unknown. The learned potential followed up only the first round of those starts, and only where that gave a new or lower form. A formation energy has the Fermi level at the conduction edge, counts O from ½O₂ and H from ½H₂ at rest, and has Kumagai and Oba's correction for a charge's images. A level (q/q′) is the Fermi level at which those charges tie. Levels are counted from the same method's conduction edge in the perfect cell, with its atoms at rest, so a negative one is in the gap and a positive one in the band. That edge is at Γ, from a 2×2×2 mesh. Electrons that spread over more than a quarter of the atoms are the band's, and give no value. Atoms' shares and charges, lengths and harmonic wavenumbers are r²SCAN's. A free energy adds the ideal gas and three modes for each atom that comes or goes, and no other change in the film's vibrations or edges. To see whether the glass itself had relaxed, each full shell's form was undone, with any missing O put back in the best of up to 25 holes. A form one hop away wasn't, and may include such a gain. It's the end of one of the lowest few hops, and others may end lower. In, Ga and Zn count as bonded to O within 2.65, 2.35 and 2.5 Å, and to H within 2.45, 2.2 and 2.25. A bond to O is broken or made if it passes that by 0.15 Å on both sides. Coordinates are in Å from the O, the vacant site, the H or the middle of two H.", "film's_making": "The film is modelled by 8 cubic, periodic and stoichiometric cells of 154 atoms, with no surface and no hydrogen of their own. A learned potential cooled each from a melt, at 10 K/ps from 1,900 to 700 K, at no pressure. r²SCAN relaxed the cells to zero pressure, though a cube keeps a shear stress of about 1 GPa, and aged them: it put a vacancy (neutral, and +2) or a proton at each O, or a hydride beside each metal atom, relaxed, undid that and relaxed again, and kept any form that was over 0.04 eV lower with no O–O or metal–metal bond. A wider search can still find lower ones. A sputtered or ALD film isn't made so, and its structure may differ.", "known_errors": "At 34 sites r²SCAN's search was repeated with twice the effort and another seed. Of their 60 forms, 49 kept their energy within 0.05 eV. Seven came out lower, by up to 0.4 eV (about 30% of r²SCAN's gap), and four higher, by up to 0.75. Forms in five compositions were relaxed again in cells eight times as large, in r²SCAN at the lower cutoff and with no new search. Some bare vacancies then gave their electrons to the band, and fell by 0.4 to 1.5 eV (30% of r²SCAN's gap or more), so the small cell can hold forms that a film wouldn't. They were all three neutral ones whose filled level lay within 0.3 eV of the conduction edge, three of 13 from there to 0.7, and seven of nine at +1 within 0.6, but none of 13 deeper forms. With electrons kept at the defect, 39 levels moved by 0.05 eV (root mean square; 4% of that gap), and 81 formation energies by 0.06, but 20 others, in which more than five atoms move over 0.5 Å, by 0.18 (15%). At the same structures, 16 r²SCAN levels differed in VASP by 0.04 eV, and 40 formation energies by 0.07 (root mean squares; 3 and 5% of the gap). From each method's conduction edge, 29 levels lay on average 0.57 eV higher in r²SCAN than in the RPA with G₀W₀'s edge, and 0.40 higher in HSE06 (19 and 14% of G₀W₀'s gap). DD-PBE0's and HISS's differed from the RPA's by 2 and 5% of it (root mean squares), though their gaps are 17% wider. Those tests were made before starts that rearrange the film were added at −1. With about twice the starts, that form's energy then stayed within 0.05 eV at 11 of 16 sites, fell at two, by up to 0.7 eV (about half of r²SCAN's gap), and rose at three, by up to 0.5. In cells eight times as large, 20 forms with two electrons trapped beside one H were relaxed again too. Five of the nine whose filled level lay over r²SCAN's conduction edge or within 0.3 eV of it gave them to the band, but none of 11 deeper ones. With their electrons kept, their levels moved by 0.05 eV (root mean square; 3% of r²SCAN's gap). ", "lab_check": "We found no measured thermodynamic level or formation energy of this defect in an amorphous film, so those and their trends with composition are unchecked. In crystalline ZnO, r²SCAN makes H on an O site a shallow donor, as is observed. Five of hydrogen's harmonic wavenumbers in crystalline ZnO and In₂O₃ were 5.3% from measured ones in r²SCAN (root mean square, with the stretches' anharmonicity taken out), which just misses our bar of 5%. This defect's two were 8% low and 5% high. HSE06's gap of amorphous InGaZnO₄ is 21% under measured ones, and DD-PBE0's and HISS's are 8 to 9% over.", "cell": {"atoms": "In7 Ga21 Zn42 O84", "side_Å": 12.38, "film's_density_g/cm³": 5.44}, "site": "cell 2, site 127 (GaZn3), an O that was chosen at random, apart from its cell's others", "that_O_in_the_perfect_film": {"its_metals_(and_how_many_O_each_has)": "Ga at 1.87 Å (4 O), Zn at 1.98 Å (4 O), Zn at 2.01 Å (4 O), Zn at 2.08 Å (4 O)", "Bader_charge_e": -1.31, "electron's_potential_energy_over_the_mean_at_O_eV": -0.23, "atoms_within_3.5_Å_xyz": "O 0.00 0.00 0.00; Ga -0.43 -0.30 1.80; Zn -1.26 1.25 -0.88; Zn 1.67 1.12 0.00; Zn -1.02 -1.47 -1.06; O -2.12 -0.90 1.70; O -0.01 1.21 2.66; O -2.54 -0.17 -1.50; O 2.96 -0.13 0.82; O -0.61 1.32 -2.73; O 0.39 -1.85 2.47; O 0.14 -1.87 -2.52; O -1.08 -3.11 -0.02; O -1.99 2.65 0.21; Zn 0.71 -3.12 0.92; O 1.14 3.07 0.58; O 2.13 1.99 -1.63; Zn -0.57 2.86 1.75; Zn 2.02 -1.86 -2.10"}, "cell's_gap_eV": {"r²SCAN": 1.45, "HSE06": 2.64, "DD-PBE0": 3.71, "HISS": 3.54, "HSE06, relaxed": 2.67}, "calculated_static_permittivity_in_the_correction": 11.7, "charges": [{"charge": "+1", "starting_structures": "28", "hydrogen_is": "H on metal", "hydrogen": [{"nearest_O_Å": 2.83, "its_metals": "Zn at 1.67 Å (3 O), Zn at 1.74 Å (3 O)", "Bader_charge_e": -0.44}], "from_the_chosen_site_Å": 0.31, "film's_change": {"furthest_move": "Ga by 0.95 Å", "move_over_0.5_Å": "1 Ga", "bonds_made": "1 Ga–O"}, "atoms_within_3.5_Å_xyz": "H 0.00 0.00 0.00; Zn -1.27 0.89 -0.62; Zn 1.47 0.90 0.23; Zn -1.34 -1.84 -0.96; O -2.12 -0.99 1.59; O -0.79 1.06 -2.56; O 2.79 -0.35 0.98; O -2.66 -0.42 -1.32; O -0.10 0.93 2.86; O 2.01 1.74 -1.43; Ga -0.91 -0.65 2.86; O 0.00 -2.08 -2.28; O 1.00 2.83 0.79; O -2.09 2.34 0.36; Zn -0.70 2.58 1.93; O 0.25 -2.12 2.67; Zn 1.92 -2.09 -1.93; Zn 0.06 -0.48 -3.44", "H's_wavenumbers_cm⁻¹": [1442, 1020, 599], "formation_energy_eV": {"r²SCAN": 3.47, "HSE06": 3.62, "DD-PBE0": 4.13, "HISS": 4.34, "HSE06, relaxed": 3.63}, "of_which_the_images'_correction_in_r²SCAN_eV": 0.13, "to_add_for_a_free_energy_eV": {"for its O, against 0.2 bar of O₂": {"100 °C": -0.4}, "for its H, against 0.05 bar of H₂": {"100 °C": 0.3, "250 °C": 0.43}, "note": "Those two gases can't be in equilibrium together. In H₂, water sets a far lower potential for O, which wasn't calculated."}}, {"charge": "0", "starting_structures": "12, of which 3 gave electrons to the conduction band", "hydrogen_is": "H on metal", "hydrogen": [{"nearest_O_Å": 2.685, "its_metals": "Zn at 1.66 Å (3 O), Zn at 1.76 Å (3 O)", "Bader_charge_e": -0.45}], "trapped_electrons": {"of_the_highest_filled_level": "Ga with 3 O has 30% (and gains 0.53 e), Ga with 4 O has 6% (and gains 0.08 e)", "closest_of_those_metals": "Ga–Ga at 2.94 Å, against 3.40 in the perfect film"}, "from_the_chosen_site_Å": 0.38, "film's_change": {"furthest_move": "O by 1.70 Å", "move_over_0.5_Å": "1 O and 1 Ga", "bonds_broken": "1 Ga–O and 1 Zn–O", "bonds_made": "1 Ga–O"}, "trapped_electrons'_Kohn–Sham_level_eV": {"r²SCAN": -0.33, "HSE06": -0.94, "DD-PBE0": -1.89, "HISS": -1.5, "HSE06, relaxed": -0.94}}, {"charge": "−1", "starting_structures": "108, of which 46 gave electrons to the conduction band, 5 trapped their charge elsewhere in the film and 4 went to another place or bonding", "hydrogen_is": "H on metal", "hydrogen": [{"nearest_O_Å": 2.445, "its_metals": "Zn at 1.65 Å (3 O), Zn at 1.72 Å (4 O)", "Bader_charge_e": -0.45}], "trapped_electrons": {"of_the_highest_filled_level": "Ga with 3 O has 16% (and gains 0.79 e), Zn with 3 O has 12% (and gains 0.41 e), Zn with 4 O has 5% (and gains 0.14 e)", "closest_of_those_metals": "Ga–Zn at 2.59 Å, against 3.31 in the perfect film"}, "from_the_chosen_site_Å": 0.58, "film's_change": {"furthest_move": "O by 2.57 Å", "move_over_0.5_Å": "2 O and 2 Ga", "bonds_broken": "1 Ga–O and 4 Zn–O", "bonds_made": "2 Ga–O and 2 Zn–O"}, "atoms_within_3.5_Å_xyz": "H 0.00 0.00 0.00; Zn 1.34 0.90 0.35; Zn -1.45 0.83 -0.40; Zn -1.50 -1.78 -0.51; O -1.96 -0.78 1.24; O -0.84 1.10 -2.29; O -0.26 -2.09 -1.96; O 2.63 -0.37 1.13; Ga -0.94 -0.21 2.73; O 2.02 1.82 -1.20; O 0.77 2.82 0.95; Zn 1.67 -2.09 -1.60; O -2.89 -0.36 -1.21; Zn -0.17 -0.51 -3.18; O -2.22 2.31 0.60", "H's_wavenumbers_cm⁻¹": [1555, 1005, 642], "trapped_electrons'_Kohn–Sham_level_eV": {"r²SCAN": -1.16, "HSE06": -1.97, "DD-PBE0": -2.96, "HISS": -2.64, "HSE06, relaxed": -1.91}, "formation_energy_eV": {"r²SCAN": 4.63, "HSE06": 4.4, "DD-PBE0": 4.07, "HISS": 4.6, "HSE06, relaxed": 4.26}, "of_which_the_images'_correction_in_r²SCAN_eV": 0.06, "to_add_for_a_free_energy_eV": {"for its O, against 0.2 bar of O₂": {"100 °C": -0.4}, "for its H, against 0.05 bar of H₂": {"100 °C": 0.31}, "note": "Those two gases can't be in equilibrium together. In H₂, water sets a far lower potential for O, which wasn't calculated."}}], "level_(+1/−1)_from_the_conduction_edge_eV": {"r²SCAN": 0.58, "HSE06": 0.39, "DD-PBE0": -0.03, "HISS": 0.13, "HSE06, relaxed": 0.31}, "stable_charge_at_the_conduction_edge,_before_any_hop": {"r²SCAN": "+1", "HSE06": "+1", "DD-PBE0": "−1", "HISS": "+1", "HSE06, relaxed": "+1"}, "those_methods_agree_on_it": false, "formation_energy_of_this_site's_vacancy_with_no_H,_before_any_settling_elsewhere,_by_charge_eV": {"+2": {"r²SCAN": 4.12, "HSE06": 4.51, "DD-PBE0": 5.52, "HISS": 5.75, "HSE06, relaxed": 4.55}, "0": {"r²SCAN": 4.15, "HSE06": 4.04, "DD-PBE0": 4.14, "HISS": 4.54, "HSE06, relaxed": 4.03}}, "energy_of_filling_it_from_H₂,_for_each_H,_with_electrons_at_the_conduction_edge_eV": {"from charge 0 to +1": {"r²SCAN": -0.68, "HSE06": -0.42, "DD-PBE0": -0.01, "HISS": -0.21, "HSE06, relaxed": -0.4}, "from charge +2 to +1": {"r²SCAN": -0.65, "HSE06": -0.89, "DD-PBE0": -1.39, "HISS": -1.41, "HSE06, relaxed": -0.92}}, "notes": ["At charge 0, in r²SCAN, the highest filled level lies over the conduction edge or within 0.6 eV of it, so in a larger cell the band may take its electrons.", "At charge −1, a start whose charge was trapped further off, and so doesn't count as this defect's, lay 0.1 eV lower in the search."], "note_on_the_runs": "A run of rough relaxations has up to four, with the time of all and the steps of the longest.", "run_times": ["rough r²SCAN relaxations of a search, in our DFT code, 14 runs (154 atoms): 40 to 434 s each on 8 vCPUs (AMD EPYC, Intel Xeon).", "relaxations with a learned potential, and not DFT, 2 runs (154 atoms): 4 to 7 s each on one shared H100.", "rough r²SCAN relaxations of a search, in our DFT code, 62 runs (154 atoms): 97 to 4,693 s each on 4 vCPUs (AMD EPYC, AMD EPYC 9755, Intel Xeon).", "r²SCAN relaxation and single point, in our DFT code, 4 runs (154 atoms): 151 to 541 s each on 8 vCPUs (AMD EPYC, AMD EPYC 9755, Intel Xeon).", "single points in HSE06, DD-PBE0, HISS, with the search for lower states, in our DFT code, 3 runs (154 atoms): 45 to 134 s each on one H100.", "HSE06 relaxation and single point, in our DFT code, 3 runs (154 atoms): 27 to 56 s each on one H100.", "single points in HSE06, DD-PBE0, HISS, with the search for lower states, in our DFT code, 2 runs (154 atoms): 33 to 34 s each on one H200.", "HSE06 relaxation and single point, in our DFT code, 2 runs (154 atoms): 18 to 37 s each on one H200.", "r²SCAN force constants by finite differences, in our DFT code, 3 runs (154 atoms): 134 to 256 s each on 8 vCPUs (AMD EPYC, AMD EPYC 9755).", "the molecule O₂ in each method, in our DFT code (2 atoms): 270 s on 8 vCPUs (AMD EPYC).", "the molecule H₂ in each method, in our DFT code (2 atoms): 46 s on one H200.", "r²SCAN relaxation and single point, in our DFT code (154 atoms): 11 s on one H200.", "single points in r²SCAN, HSE06, DD-PBE0, HISS, with the search for lower states, in our DFT code (154 atoms): 103 s on one H200.", "single points in HSE06, with the search for lower states, in our DFT code (154 atoms): 30 s on one H200."]}